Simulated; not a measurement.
{"step": "WOCl4* → WOCl3* + Cl*", "covered_by": "W*, 23 in the cell, or 18.5 a nm²", "face": "tetragonal WSi₂(112)", "about": "Part of a network of reactions for the thermal atomic layer deposition of WSi2 on itself. The slab was cut from the crystal at rev-vdW-DF2's lattice (a = 3.226, c = 7.858 Å), and is 8.4 Å thick, with its lowest 57% of atoms held and Si outermost. In rev-vdW-DF2 it had the lowest surface energy of 19 endings of 9 low-index faces that aren't polar, each in its smallest cell, at chemical potentials midway between those of the film's equilibria with its two neighbouring solids. In rev-vdW-DF2's tests of this slab with Cl, CO and an adatom, a finer k-mesh than the energies' moved an energy of adsorption by up to 0.005 eV (0.3%), a wider cell (where the site was the same) by 0.04 eV (2.4%), and more held layers by 0.09 eV (5.5%), where the percentages are of those energies' mean size. Its outer atoms shift off their symmetric places, in patterns that lie within 0.02 eV a cell of one another. The film is taken to be this form of the crystal, though it may grow in another, or be amorphous.", "method": "Plane-wave PAW DFT in our DFT code. rev-vdW-DF2 made the structures and vibrations, from starts that learned potentials proposed, and r²SCAN+rVV10, optB88-vdW and RPBE are single points on those structures. optB88-vdW is close kin to rev-vdW-DF2, so their agreement shows little. RPBE has no dispersion, so it binds large fragments too weakly, to the slab and to each other. A star marks what is adsorbed. Energies are electronic, with no zero-point energy unless they say so. PET-MAD ran with D3 dispersion. The slab is W24Si60, with its lowest 48 atoms held, in a cell of 1.24 nm² by 27.5 Å, with a dipole correction. Its k-mesh is 2×2 shifted for structures and 3×3 for energies, which are extrapolated from a Gaussian smearing of 0.2 eV. Each energy had a search for lower electronic states. rev-vdW-DF2's also tested for a magnet, and the other methods have spin only where it found one. In a bond or a structure the slab's atoms are marked (s) and the layer's (l), and z is from the slab's highest atom under the layer alone. Atoms count as bonded within 1.22 times the sum of their covalent radii plus 0.1 Å, and hollows of different stacking aren't told apart. Wavenumbers are with the slab held still, so by the reduced mass the stretch of a bond to one of its atoms is too low, by up to about half where that atom is much the lighter. The layer is held still too, so the stretch of a heavy atom's bond to one of its light atoms can be several times too low. The layer serves as the surface. Its atoms stay near their places in the lowest arrangement found in which all touch the slab, and none of the slab's moves by over about 1.8 Å. Each energy is taken against that layer alone. Whatever the equation names is added to the whole layer. Whether such a layer would form, or last at a process's temperature, isn't tested here. Each reactant and product is at its lowest found, in a cell of its own with the whole layer.", "the_layer_alone_in_rev-vdW-DF2": {"copies_by_their_bonds": {"W to 1 Si": 8, "W to 5 Si and 2 W": 5, "W to 2 Si": 4, "W to 3 Si and 1 W": 3, "W to 2 Si and 1 W": 2, "W to 5 Si and 1 W": 1}, "contacts_of_bonding_length_between_copies": {"W–W": 73}}, "search": "The learned potential PET-MAD began 18 scans and 40 guesses with the bonds half made, and refined the lowest. DFT tried 3 of its lowest paths, and a lower one may exist. Moves between sites are taken to be faster than the step.", "known_errors": ["Against 15 barriers of small molecules on Ru, Rh, Ir and NiAl, derived from measurements (three are those of functionals that match molecular beams, one of them RPBE), the mean absolute error was 0.41 eV (46% of the mean size) in rev-vdW-DF2, 0.50 (55%) in r²SCAN+rVV10, 0.35 (39%) in optB88-vdW and 0.16 (18%) in RPBE. On average rev-vdW-DF2 put the 7 from the gas 0.56 eV (77%) too low, the 5 splittings on the surface 0.29 eV (31%) too low and the 3 recombinations 0.28 eV (22%) too high. In rev-vdW-DF2, 29 differences between them of over 0.2 eV (0.87 on average) were 58% off, and 86% had the right sign. So rev-vdW-DF2 missed our pass mark (0.2 eV and 25%, with differences under 50% off and 85% right in sign). RPBE met it. Trends between faces are barely tested. No measured case had a halogen, a precursor or a large ligand, or was on Mo or a silicide.", "In all 26 whole reactions that were checked against tabulated enthalpies (of metal halides, carbonyls and RuO₄), all four methods put the way from the gaseous precursor to the film too far uphill, by a mean 1.6 to 1.9 eV a molecule (47% to 57% of the mean size). Their spread doesn't show this error, and how it's shared among the steps is unknown.", "That check is of clean faces. Among spectators only two values were checked, water's binding among O on Ru and CO's barrier to burning among O on Rh (with 0.44 of a layer, against the measured 0.5), and the mean absolute error was 0.18 eV (20% of the mean size) in rev-vdW-DF2, 0.33 (37%) in r²SCAN+rVV10, 0.18 (21%) in optB88-vdW and 0.27 (30%) in RPBE. These are too few for a pass.", "A lower arrangement may exist. A fragment that is no step's reactant has seldom had such a start.", "Of 161 random states and tops on covered faces, a search twice as long from another seed found one lower by over 0.1 eV for 29 (18%), by 1.12 eV at most, and only a higher one for 25. It found one for 1 of the 2 that had none.", "In 14 random cases with no spin in the narrower cells, VASP's r²SCAN+rVV10 gave the saddles' heights over their two ends within 0.008 eV of this program's on average (1.0% of their mean size), and 0.04 eV at worst."], "outcome": "The top is a saddle that was converged on DFT's forces, with a negative curvature along its mode. DFT relaxations from its two sides gave the structures before and after it. Those could stop at 0.05 eV/Å, so either may be a shelf and no true minimum.", "top_above_the_reactants_eV": {"covered": {"rev-vdW-DF2": 0.12, "r²SCAN+rVV10": 0.02, "optB88-vdW": 0.01, "RPBE": -0.06, "range": "0.18 eV, of values near zero (0.11 eV without RPBE)"}}, "top_above_the_free_molecule_eV": {"covered": {"rev-vdW-DF2": -7.2, "r²SCAN+rVV10": -8.13, "optB88-vdW": -7.19, "RPBE": -5.44, "range": "2.69 eV, 38% of their mean size (0.94 eV without RPBE)", "signs": "agree"}, "clean": {"rev-vdW-DF2": -1.96, "r²SCAN+rVV10": -2.3, "optB88-vdW": -2.07, "RPBE": -0.47}}, "rise_of_the_top_from_the_clean_face_eV": {"rev-vdW-DF2": -5.23, "r²SCAN+rVV10": -5.83, "optB88-vdW": -5.12, "RPBE": -4.97, "range": "0.86 eV, 16% of their mean size (0.71 eV without RPBE)", "signs": "agree"}, "rates": {"about": "By transition-state theory, at kT/h over the highest in free energy of the top and the two sides, with no tunnelling, diffusion or count of equivalent paths. Where two fragments meet, a constant is per site, and is to be multiplied by both coverages. The adsorbate's atoms vibrate harmonically on a rigid slab, with imaginary modes and those under 50 cm⁻¹ raised to that, which understates the entropy of what is loosely bound. They leave out the layer's own vibrations and the entropy of its arrangements. The products apart have no energy here, so no rise to them is counted.", "°C": [200, 300, 400], "forward": {"rev-vdW-DF2_zero_point_change_to_the_top_eV": -0.01, "rev-vdW-DF2_prefactor_over_the_top_at_300_°C_per_s": "5.2e+12", "log10_rate_constant_per_s": {"rev-vdW-DF2": [11.5, 11.7, 11.9], "r²SCAN+rVV10": [12.5, 12.6, 12.6], "optB88-vdW": [12.6, 12.6, 12.7], "RPBE": [13.0, 13.1, 13.1], "range": [1.5, 1.4, 1.2], "range_without_RPBE": [1.1, 0.9, 0.8]}}, "from_the_gas": {"about": "Of an ideal gas that is trapped at every collision, and then either leaves or takes this step, on 15 sites a nm².", "collisions_per_site_and_s_at_10_Pa": [4400.0, 4000.0, 3700.0], "log10_chance_per_collision": {"rev-vdW-DF2": [0.0, 0.0, 0.0], "r²SCAN+rVV10": [0.0, 0.0, 0.0], "optB88-vdW": [0.0, 0.0, 0.0], "RPBE": [0.0, 0.0, 0.0], "range": [0.0, 0.0, 0.0], "range_without_RPBE": [0.0, 0.0, 0.0]}}}, "in_rev-vdW-DF2": {"apart": {"WOCl4*": "W to 4 W; Cl to 2 W (×3); O to 2 W", "Cl*": "Cl to 2 W"}, "along_the_path": {"before": {"eV_against_the_top_on_the_structures_mesh": -0.06, "parting_W1–Cl4_Å": 2.66, "bonded": "W to 4 W; Cl to 1 W (×2); Cl to 2 W; O to 1 W"}, "top": {"eV_against_the_top_on_the_structures_mesh": 0.0, "parting_W1–Cl4_Å": 3.03, "bonded": "W to 4 W; Cl to 1 W (×2); Cl to 2 W; O to 1 W"}, "after": {"eV_against_the_top_on_the_structures_mesh": -2.18, "parting_W1–Cl4_Å": 4.23, "bonded": "W to 5 W; Cl to 2 W (×3); Cl to 1 W; O to 1 W"}}, "at_the_top": {"bonds_to_the_slab_Å": {"W1–W(l)": [2.65, 2.86, 2.87, 3.43], "Cl2–W(l)": [2.41], "Cl4–W(l)": [2.33], "Cl5–W(l)": [2.52, 2.55], "O6–W(l)": [1.93]}, "own_bonds_Å": {"W1–Cl2": 2.47, "W1–Cl3": 2.36, "W1–Cl5": 2.67, "W1–O6": 1.86}, "bader_charge_e": -1.84, "bader_charges_e": {"W1": 1.35, "Cl2": -0.55, "Cl3": -0.53, "Cl4": -0.57, "Cl5": -0.56, "O6": -0.98}, "work_function_eV": {"the_layer_alone": 4.53, "with_it": 5.15}, "wavenumbers_cm-1": "65i 65 71 78 84 99 109 130 136 152 221 244 252 272 312 320 521 646", "structure_Å": "W1 0.00 0.00 3.91; Cl2 1.37 -2.01 4.33; Cl3 -0.35 -0.11 6.24; Cl4 -2.64 -1.39 4.40; Cl5 -1.47 2.21 4.24; O6 1.54 1.04 3.90; W(l) 1.62 1.40 2.01; W(l) -1.30 1.18 1.92; W(l) -0.01 -1.11 1.26; W(l) -1.98 -2.36 2.39; W(l) 2.62 -2.03 2.28; W(l) -2.44 3.65 2.41"}}, "notes": ["On the clean face, the saddle's mode hardly changes the reacting W–Cl distance, so it's mainly another motion, such as a turn, a slide or an approach to the slab.", "Past the top further bonds part, to give WOCl* + 3 Cl*, so the path doesn't end at the equation's products.", "Where a top lies below the reactants or the products, the barrier is only the rise to the higher of those."], "doubts": ["Some of these results are doubtful; see the notes after them."], "notes_on_the_results": {"doubts": ["In rev-vdW-DF2 3 of 5 starts of WOCl4* didn't stay as they were. The lowest of those became WOCl2* + 2 Cl*, 1.00 eV below the given state, which may be short-lived.", "On PET-MAD 101 of 112 starts of WOCl4* broke up, so it may split as it lands. Its state is only the lowest that stayed whole.", "The layer itself may not last. In rev-vdW-DF2 a structure of it in which a copy rose out of contact with the slab lay 0.14 eV lower, and was set aside."]}, "run_times": ["a search for a fragment's layers with the learned potential PET-MAD (112 atoms): 5,081 s on 16 vCPUs (AMD EPYC).", "anneals by molecular dynamics, and relaxations with a learned potential, and not DFT (107 atoms): 39 s on one shared H100.", "relaxations with a learned potential, and not DFT (107 atoms): 2 s on one shared H100.", "rev-vdW-DF2 relaxation of a slab in our DFT code, 5 runs (107 atoms): 163 to 256 s each on 16 vCPUs (AMD EPYC).", "rev-vdW-DF2 single point on a slab in our DFT code, with a search for lower electronic states, 4 runs (107 to 113 atoms): 27 to 1,384 s each on 16 vCPUs (AMD EPYC, Intel Xeon).", "a search for a fragment's poses with the learned potential PET-MAD (113 atoms): 1,614 s on 16 vCPUs (AMD EPYC).", "a search for a step's saddles with the learned potential PET-MAD (113 atoms): 2,096 s on 16 vCPUs (Intel Xeon).", "rev-vdW-DF2 search for a saddle and its ends in our DFT code, with the learned potential PET-MAD choosing the steps (113 atoms): 7,728 s on 16 vCPUs (Intel Xeon).", "r²SCAN+rVV10 single point on a slab in our DFT code, with a search for lower electronic states, 2 runs (107 to 113 atoms): 302 to 396 s each on 16 vCPUs (Intel Xeon).", "optB88-vdW single point on a slab in our DFT code, with a search for lower electronic states, 2 runs (107 to 113 atoms): 53 s each on 16 vCPUs (AMD EPYC).", "RPBE single point on a slab in our DFT code, with a search for lower electronic states, 2 runs (107 to 113 atoms): 47 to 65 s each on 16 vCPUs (AMD EPYC).", "rev-vdW-DF2 force constants of an adsorbate by finite differences in our DFT code (113 atoms): 913 s on 16 vCPUs (Intel Xeon)."]}